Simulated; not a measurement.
{"formula": "Na7Co2O6", "space_group": "C2/c", "property": "relaxed structure and ground state", "method": {"name": "PBE", "program": "VASP 6.6.1", "in_general": "The crystal is relaxed with density functional theory in VASP, a plane-wave PAW code, using PBE, a GGA functional, with spin. DFT starts from a learned potential's guess (PET-MAD or PET-OMat) where that lies near the starting structure, and from the starting structure too where the guess goes far. A few collinear magnetic orders are tried wherever a moment survives, and the relaxation keeps the starting symmetry unless such an order lowers it. All this is at 0 K, for perfectly ordered crystals, without zero-point energy, spin–orbit coupling, a Hubbard U or long-range dispersion forces. VASP gives the energies, forces and stresses, and our own optimiser moves the atoms and the cell, with the stress corrected for the finite cutoff.", "caveats": ["The ground state's runs didn't search the filling of the open d or f shell, so a state of lower energy, perhaps with a gap, may have been missed."]}, "structure": {"cell": {"a": 14.889, "b": 5.798, "c": 10.588, "beta": 105.05}, "sites": [["Na", "4e", 0, 0.0751, 0.25], ["Na", "8f", 0.0601, 0.3615, 0.6486], ["Na", "8f", 0.169, 0.4087, 0.4062], ["Na", "8f", 0.2234, 0.0386, 0.8064], ["Co", "8f", 0.1251, 0.1168, 0.0386], ["O", "8f", 0.0942, 0.2322, 0.8757], ["O", "8f", 0.1216, 0.2721, 0.1887], ["O", "8f", 0.1747, 0.1697, 0.5827]], "relaxed_in": "PBE", "starting_structure": "a measured one from the Crystallography Open Database", "before_relaxation": {"space_group": "C2/c", "cell": {"a": 14.603, "b": 5.813, "c": 10.586, "beta": 104.97}, "sites": [["Na", "4e", 0, 0.0718, 0.25], ["Na", "8f", 0.0603, 0.3633, 0.6507], ["Na", "8f", 0.167, 0.4054, 0.4053], ["Na", "8f", 0.2239, 0.0334, 0.806], ["Co", "8f", 0.1238, 0.1159, 0.039], ["O", "8f", 0.0958, 0.2322, 0.8764], ["O", "8f", 0.1205, 0.2742, 0.1872], ["O", "8f", 0.1733, 0.1696, 0.5803]]}}, "values": {"volume_Å3_per_atom": 14.71, "density_g_per_cm3": 2.82, "formation_energy_eV_per_atom": -1.252, "band_gap_eV": 0.0, "magnetic_order": "antiferromagnetic", "net_spin_moment_μB_per_formula_unit": 0.0, "largest_atomic_spin_moment_μB": 2.36}, "measured": ["Measured at an unlisted temperature: a = 14.603 Å, b = 5.813 Å, c = 10.586 Å and β = 104.97° (Sofin et al., Solid State Sciences 6, 1163, 2004; COD 1534980). The relaxed volume is 1.7% larger. In the measured cell, the relaxed fractional coordinates put every atom within 0.04 Å of its measured place."], "notes_on_the_results": {"notes": ["Relaxed Na₇Co₂O₆: space group C2/c, 30 atoms in the primitive cell, 14.71 Å³ per atom, 2.82 g/cm³", "Neighbours: Na1 has 4 O (2 at 2.37 and 2 at 2.44 Å) [NaO₄, with angles of 86, 97, 122 and 125°]. Na2 and Na3 have 4 O at 2.29 to 2.44 Å [NaO₄, with angles of 88 to 130°]. Na4 has 5 O at 2.41 to 2.71 Å [distorted NaO₅ square pyramid]. Co has 3 O (1 at 1.80, 1 at 1.83 and 1 at 1.84 Å) [CoO₃ trigonal plane]. O1 and O2 have 1 Co at 1.80 to 1.84 Å and 5 Na at 2.31 to 2.54 Å. O3 has 1 Co at 1.83 Å and 5 Na (4 at 2.29 to 2.41 and 1 at 2.71 Å). The shortest Na–Co distance is 2.97 Å, Na–Na 2.98 Å and Co–Co 3.85 Å.", "Formation energy: −1.252 eV per atom, from bcc Na (space group Im-3m), ferromagnetic hcp Co (space group P6_3/mmc) and O₂ molecules.", "Magnetism: antiferromagnetic, with no net moment. Spins are opposed in all of the Co–Co pairs at 3.85 Å and in all at 4.30 Å. The spins form alternating (010) layers, 1.4 to 1.5 Å apart. The moments within atomic spheres, whose radii are about 0.4 of each atom's shortest bond and so grow with it, are Co ±2.36, O1 ±0.26, O2 ±0.25, O3 ±0.26 μB.", "This is the lowest state found from ten collinear starts. On the structure relaxed from parallel spins, rougher runs with fewer k-points give the states these energies in meV per Co, by the share of Co–Co pairs that are opposed: this order (all at 3.85 Å, all at 4.30 Å and all at 5.46 Å), −8.8; all at 3.85 Å, none at 4.30 Å and none at 5.46 Å, −5.9; none at 3.85 Å, all at 4.30 Å and all at 5.46 Å, −4.9; all at 3.85 Å, none at 4.30 Å and all at 5.46 Å, −1.5; parallel, 0. With the full k-points, and relaxed only where that promised a gain, this state lies 8.8 meV per Co below parallel spins. Relaxing this order promised next to no gain, so its structure is the one to which the parallel start relaxed. The list leaves out further states, from −1.1 up.", "Band gap (PBE): none, or under 0.05 eV. Its Fermi level lies less than 0.1 eV above a gap of about 0.6 eV, with 2 electrons between them for every 30 atoms. The density of states at the Fermi level, averaged over about 0.1 eV, is 0.65 per eV per atom."]}, "run_times": {"this_calculation": ["The learned potential PET-OMat, first guess at the structure, which DFT may not use (30 atoms): 11 s on 4 vCPUs (AMD EPYC).", "VASP, PBE single point, 13 runs: from 2.0 min (30 atoms, 60 k-points, light settings) to 26 min (60 atoms, 30 k-points, spin-polarised, light settings) on 32 vCPUs, summing to 1.8 h.", "The learned potential PET-OMat, finite-difference Hessian to precondition DFT's relaxation (30 atoms): 11 s on 4 vCPUs (Intel Xeon).", "VASP, PBE relaxation (30 atoms, 50 k-points, spin-polarised, 5 steps): 21 min on 32 vCPUs (AMD EPYC).", "VASP, PBE single point with band energies (30 atoms, 120 k-points, bands at 88 k-points, spin-polarised): 18 min on 32 vCPUs (Intel Xeon).", "Together these used 80 vCPU-hours."]}}